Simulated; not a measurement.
{"formula": "Ag3InBr2Cl6", "space_group": "C2/m", "property": "magnetic ground state among collinear orders", "method": {"name": "r²SCAN+rVV10", "program": "dft", "known_error": "On oxides and halides that come out as metals without a U in our tests, it told rightly whether a magnet has a net moment or is an antiferromagnet in 25 of 44, and gave moments to 32 of 38 that have no magnetic order. Its competing phases and elements may have used any of our builds. Put on one zero, their energies agreed within 0.13 meV per atom in nine of ten, but about one magnetic run in fifty ended in another state."}, "notes": ["The moments are spins alone, and a site's is that within a sphere whose radius is about 0.4 of its atom's shortest bond.", "A label such as Ag2 counts that element's sites, in the structure's order.", "Without a U, r²SCAN+rVV10 can turn an insulating oxide or halide with moments into a metal.", "r²SCAN+rVV10 can give a metal moments that are too large, or that the real one lacks, and can choose the wrong order."], "caution": "Some of these results are doubtful; see the notes after them.", "values": {"magnetic_order": "antiferromagnetic", "kind_of_order_is_decided_in_this_method": true, "net_moment_μB_per_formula_unit": 0.0, "site_moments_μB": {"Ag2": [0.25, -0.25], "Br": [0.19, -0.19], "Cl2": [0.08, -0.08]}, "list_of_orders": [{"order": "the ground state's order (spins opposed in none of the Ag2–Ag2 pairs at 3.77 Å, none at 5.89 Å and all at 6.57 Å)", "energy_meV_per_magnetic_atom": -21}, {"order": "spins opposed in none of the Ag2–Ag2 pairs at 3.77 Å, all at 5.89 Å and all at 6.57 Å", "energy_meV_per_magnetic_atom": -13.8}, {"order": "spins opposed in all of the Ag2–Ag2 pairs at 3.77 Å, none at 5.89 Å and none at 6.57 Å", "energy_meV_per_magnetic_atom": -3.6}, {"order": "spins opposed in half of the Ag2–Ag2 pairs at 3.77 Å, all at 5.89 Å and half at 6.57 Å", "energy_meV_per_magnetic_atom": -1.6}, {"order": "parallel spins", "energy_meV_per_magnetic_atom": 0}]}, "structure": {"cell": {"a": 13.145, "b": 7.539, "c": 5.89, "beta": 89.92}, "sites": [["Ag", "2a", 0, 0, 0], ["Ag", "4f", 0.25, 0.25, 0.5], ["In", "2d", 0, 0.5, 0.5], ["Br", "4i", 0.1724, 0, 0.2334], ["Cl", "4i", 0.3552, 0, 0.7611], ["Cl", "8j", 0.0883, 0.2537, 0.7347]], "relaxed_in": "r²SCAN+rVV10", "starting_structure": "a calculated one from the Alexandria database"}, "ground_state": {"method": "r²SCAN+rVV10", "program": "dft", "energy_above_hull_meV_per_atom": 30}, "notes_on_the_results": {"notes": ["By their coarse meshes of k-points, the list's energies can be several meV off.", "Spins are parallel out to 5.89 Å, and opposed in all of the Ag2–Ag2 pairs at 6.57 Å and in none at 6.99 Å. The spins form alternating (100) layers, 6.6 Å apart.", "This is the lowest state found from 15 collinear starts. The list's distances and energies, per magnetic atom, are from rougher runs with fewer k-points, on the structure relaxed from parallel spins. With the full k-points, and relaxed only where that promised a gain, this state lies 19.0 meV per magnetic atom below parallel spins. Relaxing this order promised next to no gain, so its structure is the one to which the parallel start relaxed. The list leaves out further states, from −0.3 up. The atoms that count as magnetic here are 2/3 of the Ag."]}}